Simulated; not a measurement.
{"formula": "C20H12FIO2S", "space_group": "P-1", "property": "electric field gradients and quadrupole couplings", "method": {"name": "r²SCAN+rVV10", "program": "dft", "known_error": "In our tests on 74 crystals, 83 quadrupole couplings of various elements lay typically 10% from the measured ones, and within 25% four times in five, though small ones can be far off."}, "notes": ["The gradients are for atoms at rest. Vzz is the tensor's principal value of largest size. A coupling is the size of eQVzz/h, for the isotope's tabulated quadrupole moment Q (Stone, IAEA, INDC(NDS)-0833, 2021). A site's number counts its element's sites in the structure's order.", "Spin–orbit coupling is left out, which can move the gradients at and beside I. In our tests it moved some heavy elements' by next to nothing, and Bi's in Bi₂Se₃ by over half.", "Our tests had no ²H. Where water or a CH₃, NH₃ or NH₄ group turns, a measured coupling is an average, and can be far smaller.", "The remaining notes are on the crystal's structure and ground state.", "In a crystal of molecules, the gap in r²SCAN+rVV10 was typically 35 to 45% narrower than by G₀W₀ in our tests."], "caution": "Some of these results are doubtful; see the notes after them.", "values": {"sites": {"C1": {"Vzz_1e21_V_per_m2": 3.28, "asymmetry": 0.13}, "C2": {"Vzz_1e21_V_per_m2": 3.27, "asymmetry": 0.04}, "C3": {"Vzz_1e21_V_per_m2": 2.24, "asymmetry": 0.22}, "C4": {"Vzz_1e21_V_per_m2": 3.08, "asymmetry": 0.18}, "C5": {"Vzz_1e21_V_per_m2": -4.47, "asymmetry": 0.68}, "C6": {"Vzz_1e21_V_per_m2": 2.73, "asymmetry": 0.17}, "C7": {"Vzz_1e21_V_per_m2": 3.11, "asymmetry": 0.09}, "C8": {"Vzz_1e21_V_per_m2": 2.4, "asymmetry": 0.2}, "C9": {"Vzz_1e21_V_per_m2": 1.75, "asymmetry": 0.93}, "C10": {"Vzz_1e21_V_per_m2": 2.3, "asymmetry": 0.17}, "C11": {"Vzz_1e21_V_per_m2": -3.28, "asymmetry": 0.62}, "C12": {"Vzz_1e21_V_per_m2": -3.45, "asymmetry": 0.66}, "C13": {"Vzz_1e21_V_per_m2": 2.93, "asymmetry": 0.14}, "C14": {"Vzz_1e21_V_per_m2": -2.36, "asymmetry": 0.36}, "C15": {"Vzz_1e21_V_per_m2": 2.85, "asymmetry": 0.13}, "C16": {"Vzz_1e21_V_per_m2": 2.38, "asymmetry": 0.3}, "C17": {"Vzz_1e21_V_per_m2": 1.05, "asymmetry": 0.48}, "C18": {"Vzz_1e21_V_per_m2": 1.86, "asymmetry": 0.64}, "C19": {"Vzz_1e21_V_per_m2": -2.94, "asymmetry": 0.65}, "C20": {"Vzz_1e21_V_per_m2": 2.16, "asymmetry": 0.36}, "H1": {"Vzz_1e21_V_per_m2": 2.87, "asymmetry": 0.06, "isotope": "2H", "quadrupole_coupling_size_MHz": 0.198, "highest_NQR_line_MHz": 0.152}, "H2": {"Vzz_1e21_V_per_m2": 2.9, "asymmetry": 0.06, "isotope": "2H", "quadrupole_coupling_size_MHz": 0.2, "highest_NQR_line_MHz": 0.153}, "H3": {"Vzz_1e21_V_per_m2": 2.85, "asymmetry": 0.06, "isotope": "2H", "quadrupole_coupling_size_MHz": 0.197, "highest_NQR_line_MHz": 0.15}, "H4": {"Vzz_1e21_V_per_m2": 2.73, "asymmetry": 0.07, "isotope": "2H", "quadrupole_coupling_size_MHz": 0.189, "highest_NQR_line_MHz": 0.145}, "H5": {"Vzz_1e21_V_per_m2": 2.83, "asymmetry": 0.08, "isotope": "2H", "quadrupole_coupling_size_MHz": 0.195, "highest_NQR_line_MHz": 0.151}, "H6": {"Vzz_1e21_V_per_m2": 2.86, "asymmetry": 0.06, "isotope": "2H", "quadrupole_coupling_size_MHz": 0.198, "highest_NQR_line_MHz": 0.151}, "H7": {"Vzz_1e21_V_per_m2": 2.94, "asymmetry": 0.06, "isotope": "2H", "quadrupole_coupling_size_MHz": 0.203, "highest_NQR_line_MHz": 0.156}, "H8": {"Vzz_1e21_V_per_m2": 2.91, "asymmetry": 0.05, "isotope": "2H", "quadrupole_coupling_size_MHz": 0.201, "highest_NQR_line_MHz": 0.153}, "H9": {"Vzz_1e21_V_per_m2": 2.87, "asymmetry": 0.08, "isotope": "2H", "quadrupole_coupling_size_MHz": 0.198, "highest_NQR_line_MHz": 0.153}, "H10": {"Vzz_1e21_V_per_m2": 2.87, "asymmetry": 0.07, "isotope": "2H", "quadrupole_coupling_size_MHz": 0.199, "highest_NQR_line_MHz": 0.152}, "H11": {"Vzz_1e21_V_per_m2": 2.86, "asymmetry": 0.05, "isotope": "2H", "quadrupole_coupling_size_MHz": 0.198, "highest_NQR_line_MHz": 0.151}, "H12": {"Vzz_1e21_V_per_m2": 2.9, "asymmetry": 0.06, "isotope": "2H", "quadrupole_coupling_size_MHz": 0.2, "highest_NQR_line_MHz": 0.153}, "O1": {"Vzz_1e21_V_per_m2": 14.6, "asymmetry": 0.32, "isotope": "17O", "quadrupole_coupling_size_MHz": 9.06, "highest_NQR_line_MHz": 2.67}, "O2": {"Vzz_1e21_V_per_m2": 16.5, "asymmetry": 0.24, "isotope": "17O", "quadrupole_coupling_size_MHz": 10.2, "highest_NQR_line_MHz": 3.03}, "S": {"Vzz_1e21_V_per_m2": -19.7, "asymmetry": 0.17, "isotope": "33S", "quadrupole_coupling_size_MHz": 33.0, "highest_NQR_line_MHz": 16.6}, "I": {"Vzz_1e21_V_per_m2": 109, "asymmetry": 0.05, "Vzz_axis": "towards a neighbouring C", "isotope": "127I", "quadrupole_coupling_size_MHz": 1809, "highest_NQR_line_MHz": 543}, "F": {"Vzz_1e21_V_per_m2": 27.2, "asymmetry": 0.21}}}, "structure": {"cell": {"a": 8.127, "b": 9.778, "c": 11.619, "alpha": 102.29, "beta": 91.59, "gamma": 112.49}, "sites": [["C", "2i", -0.0006, 0.1727, 0.1943], ["C", "2i", 0.0037, 0.7833, 0.6838], ["C", "2i", 0.0192, 0.6508, 0.3147], ["C", "2i", 0.0799, 0.5793, 0.2194], ["C", "2i", 0.0803, 0.8081, 0.3424], ["C", "2i", 0.1415, 0.8414, 0.8844], ["C", "2i", 0.1478, 0.7538, 0.6404], ["C", "2i", 0.2017, 0.8966, 0.2793], ["C", "2i", 0.2007, 0.6647, 0.1521], ["C", "2i", 0.2224, 0.2264, 0.8844], ["C", "2i", 0.2579, 0.5872, 0.0507], ["C", "2i", 0.2564, 0.3776, 0.9328], ["C", "2i", 0.2615, 0.8242, 0.1846], ["C", "2i", 0.2828, 0.8086, 0.8397], ["C", "2i", 0.2887, 0.7665, 0.7184], ["C", "2i", 0.2907, 0.1938, 0.7785], ["C", "2i", 0.3568, 0.6319, 0.9608], ["C", "2i", 0.3576, 0.4971, 0.8827], ["C", "2i", 0.3893, 0.3118, 0.7263], ["C", "2i", 0.4279, 0.4643, 0.7766], ["H", "2i", 0.0329, 0.4564, 0.1967], ["H", "2i", 0.0764, 0.4146, 0.6342], ["H", "2i", 0.1054, 0.2266, 0.3777], ["H", "2i", 0.1125, 0.1508, 0.1609], ["H", "2i", 0.1407, 0.8759, 0.9795], ["H", "2i", 0.1513, 0.721, 0.5456], ["H", "2i", 0.1459, 0.1373, 0.9265], ["H", "2i", 0.2471, 1.0196, 0.3032], ["H", "2i", 0.2649, 0.0767, 0.7356], ["H", "2i", 0.3571, 0.8941, 0.1362], ["H", "2i", 0.4026, 0.7444, 0.6871], ["H", "2i", 0.508, 0.5539, 0.7362], ["O", "2i", 0.1966, 0.4318, 0.0336], ["O", "2i", 0.3868, 0.1769, 0.13], ["S", "2i", 0.4615, 0.819, 0.9409], ["I", "2i", 0.4756, 0.2523, 0.5613], ["F", "2i", 0.0196, 0.8774, 0.4334]], "relaxed_in": "r²SCAN+rVV10", "starting_structure": "a measured one from the Crystallography Open Database"}, "ground_state": {"method": "r²SCAN+rVV10", "program": "dft", "energy_above_hull_meV_per_atom": 267, "magnetic_order": "none"}, "notes_on_the_results": {"notes": ["By Löwdin's projections, I's p orbital along the axis of Vzz holds 1.11 electrons, and the two across it 1.96 each on average. These counts move charge from anions to cations, so they compare only between sites with like neighbours, and to about 0.03 electron. In our tests such counts followed large changes of a gradient, but not always those of about 10%.", "Where the asymmetry is near 1, Vzz's sign and axis say little."]}, "run_times": {"this_property": ["r²SCAN+rVV10 single point with electric field gradients (74 atoms, 60 k-points): 43 s on 16 vCPUs (Intel Xeon).", "r²SCAN+rVV10 single point (74 atoms, 60 k-points): 95 s on 16 vCPUs (Intel Xeon).", "Together these used 37 vCPU-minutes."]}}